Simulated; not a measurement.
{"formula": "C10H12Br4O", "space_group": "P2_1", "property": "refractive index and optical absorption", "method": {"name": "r²SCAN+rVV10 by independent particles, moved to HSE06's gap, without excitons, local fields, phonons or spin–orbit coupling", "program": "dft", "known_error": "In our tests on three crystals of molecules or rare-gas atoms the refractive index was 6 to 9% too high, partly because their relaxed cells are denser than the measured ones."}, "notes": ["Local fields, which are strong in a molecule or a molecular ion, would lower the index most along its bonds, and can halve the birefringence, though they hardly changed a carbonate's.", "The onsets rest on HSE06's gap, which is too narrow in such crystals, and leave out excitons, which lower a real edge and so take back much of that error, or reverse it. In our two tests, that gap lay 0.3 and 0.4 eV above the measured edge of absorption.", "Coordinates of k are in the reciprocal axes of the conventional cell.", "The remaining notes are on the crystal's structure and ground state.", "In a crystal of molecules, the gap in r²SCAN+rVV10 was typically 35 to 45% narrower than by G₀W₀ in our tests."], "values": {"refractive_index_at_long_wavelengths": 1.76, "electronic_permittivity": 3.11, "refractive_index_at_589_nm": 1.79, "refractive_index_at_589_nm_by_polarisation": {"along b": 1.72, "at 21° from a": 1.78, "at 22° from c": 1.87}, "birefringence_at_long_wavelengths": 0.132, "birefringence_at_589_nm": 0.148, "abbe_number": 36, "onset_of_direct_absorption_at_1_per_μm_eV": 4.6, "onset_above_band_gap_eV": 0.15, "onset_of_direct_absorption_at_10_per_μm_eV": 4.64, "direct_absorption_at_589_nm_per_μm": 0, "efficiency_of_an_ideal_solar_cell_0.5_μm_thick_by_direct_absorption_percent": 0.0}, "structure": {"cell": {"a": 8.777, "b": 7.578, "c": 9.447, "beta": 91.77}, "sites": [["C", "2a", 0.0099, 0, 0.1272], ["C", "2a", 0.1109, 0.0338, 0.3762], ["C", "2a", 0.1283, 0.0116, 0.2181], ["C", "2a", 0.1566, 0.2269, 0.4121], ["C", "2a", 0.2502, 0.9339, 0.4331], ["C", "2a", 0.299, 0.0228, 0.188], ["C", "2a", 0.3322, 0.2267, 0.3989], ["C", "2a", 0.3397, 0.186, 0.1001], ["C", "2a", 0.3667, 0.0401, 0.3441], ["C", "2a", 0.3664, 0.8646, 0.1099], ["H", "2a", 0.0018, 0.9934, 0.4162], ["H", "2a", 0.0978, 0.3173, 0.339], ["H", "2a", 0.1244, 0.2586, 0.5198], ["H", "2a", 0.3205, 0.1586, -0.0122], ["H", "2a", 0.2731, 0.3026, 0.1251], ["H", "2a", 0.3063, 0.8469, 0.0081], ["H", "2a", 0.3621, 0.7409, 0.1675], ["H", "2a", 0.3743, 0.3265, 0.3273], ["H", "2a", 0.3896, 0.2468, 0.5016], ["H", "2a", 0.4295, 0.5557, 0.5726], ["H", "2a", 0.4609, 0.215, 0.1174], ["H", "2a", 0.4854, 0.894, 0.0898], ["O", "2a", 0.4814, 0.4899, 0.6478], ["Br", "2a", 0.0269, 0.9985, 0.9283], ["Br", "2a", 0.1939, 0.4931, 0.813], ["Br", "2a", 0.2323, 0.6787, 0.3998], ["Br", "2a", 0.2845, 0.9583, 0.639]], "relaxed_in": "r²SCAN+rVV10", "starting_structure": "a measured one from the Crystallography Open Database"}, "ground_state": {"method": "r²SCAN+rVV10", "program": "dft", "energy_above_hull_meV_per_atom": 188, "magnetic_order": "none"}, "notes_on_the_results": {"notes": ["Every transition is moved up by 0.97 eV, which makes the least direct gap 4.60 eV, as in HSE06. The band gap in HSE06 is 4.45 eV, and without phonons nothing is absorbed between the two.", "The transition across r²SCAN+rVV10's least direct gap, at a point near k = (0.29, 0.41, 0.32), is weak: its Kane energy 2|p|²/m is 0.04 eV, as a mean over polarisations. The first transition at that point whose mean Kane energy is 1 eV or more lies 2.94 eV higher. But absorption is strong just above that gap, so the transition across the least direct gap doesn't describe the edge.", "Some polarisation reaches 1 per μm at 4.60 eV, and at 5.22 eV all of them do, a spread of 0.62 eV. The first polarisation lies at 43° from a and the last at 42° from c, 89° apart. In between, the strongest absorption falls back to 0.00 per μm, at 5.06 eV.", "Up to 12 eV, the mean ε₂, smoothed by 0.1 eV, has 5 peaks, of which the lowest in energy and the most prominent are 0.61 at 4.7 eV, 1.6 at 5.8 eV, 3.6 at 8.4 eV and 3.9 at 11.1 eV."]}, "run_times": {"this_property": ["HSE06 single point with band energies (54 atoms, 12 k-points, bands at 7 k-points): 75 s on 16 vCPUs (Intel Xeon).", "r²SCAN+rVV10 single point with independent-particle optics (54 atoms, 36 k-points, 18-point k-mesh for the optics, 229 bands, k·p interpolation between the k-points): 56 s on 16 vCPUs (Intel Xeon).", "r²SCAN+rVV10 single point with independent-particle optics (54 atoms, 36 k-points, 1 k-point for the optics, 86 empty bands): 50 s on 16 vCPUs (Intel Xeon).", "Together these used 48 vCPU-minutes."]}}